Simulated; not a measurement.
{"formula": "K3Au3Sb2", "space_group": "R-3m", "property": "point defect", "of": {"defect": "Ba on Au's site"}, "method": {"name": "HSE06 supercell at one k-point, with the atoms held where r²SCAN+rVV10 left them after a search in PBEsol, and corrected for its size", "program": "VASP 6.6.1, with our DFT code for the band gap and the permittivities, and pydefect 0.10.1 for the correction"}, "notes": ["Charges from +1 to −3 were calculated, in a supercell of 48 atoms whose images lie 11.8 Å apart. There, at one mean-value k-point, away from Γ, VASP relaxed 24 defect structures with PBEsol, and then, with r²SCAN+rVV10, the best at each charge that the defect held. A relaxation stops, often at its first step in the second functional, once it is predicted to gain under 4 meV more in the first or 8 meV in the second, and that gain is counted. One that runs out of steps may have up to 50 meV left. The size correction (after Kumagai and Oba) uses a static permittivity of 14.5 to 17.2 by axis.", "Only the nearest neighbours are listed, so longer bonds may be left out.", "A shallow level's depth isn't the hybrid's own, since the model takes its mass and permittivity from the study in r²SCAN.", "The remaining notes are on the crystal's structure and ground state.", "Without spin–orbit coupling, a narrow gap in r²SCAN+rVV10 of a compound of Sb, Te, Hg or Tl can be too wide as well as too narrow.", "With spin–orbit coupling a gap in r²SCAN+rVV10 is usually too narrow, so it needn't be nearer the real one than the gap without."], "caution": "Some of these results are doubtful; see the notes after them.", "values": {"host_band_gap_eV": 1.39, "stable_charges": [1, 0], "further_charges_may_be_stable": true, "transition_levels": [{"charges": "+1/0", "above_valence_band_eV": 1.38, "below_conduction_band_eV": 0.01, "kind": "shallow donor"}]}, "structure": {"cell": {"a": 6.154, "c": 21.542}, "sites": [["K", "3a", 0, 0, 0], ["K", "6c", 0, 0, 0.4204], ["Au", "9d", 0.5, 0, 0.5], ["Sb", "6c", 0, 0, 0.2599]], "relaxed_in": "r²SCAN+rVV10", "starting_structure": "a measured one from the Crystallography Open Database"}, "ground_state": {"method": "r²SCAN+rVV10", "program": "our DFT code", "energy_above_hull_meV_per_atom": 0, "magnetic_order": "none"}, "notes_on_the_results": {"notes": ["VASP then ran HSE06 on two of the defect's structures and on the perfect cell, with the atoms held. Those are the states that were stable in r²SCAN or might become so, and the hybrid hasn't tested any other charge. The valence-band top is the perfect cell's highest level, moved by r²SCAN's step from its k-point to the true top, and the gap of 1.4 eV is HSE06's by our DFT code. These values leave out spin–orbit coupling, which narrows the ground state's gap by 0.31 eV.", "As the Fermi level rises through the gap, the defect's charge goes from +1 to 0. (+1/0) is shallow: no deeper state of its electron was found, and a hydrogen-like model with a calculated band mass of 0.22 free-electron masses binds it by roughly 0.013 eV. No negative state was found to be stable in the gap.", "Counting from the valence-band top, the study from r²SCAN+rVV10's energies, in the same gap, has (+1/0) shallow, about 0.013 eV from the conduction-band bottom by a hydrogen-like model.", "At a charge of +1, it has 2 Au at 3.13 Å, 4 Sb at 3.36 to 3.74 Å and 4 K at 3.49 to 4.09 Å, where Au had 2 Sb at 2.68 Å, 4 Au at 3.08 Å and 2 K at 3.52 Å (of which 2 Au are now 4.27 to 4.33 Å away), and lies 1.8 Å off the site, and one K atom has moved 1.1 Å away from the defect's site.", "In HSE06 some of the charge is in a band at a charge of 0, so that state is left out.", "At a charge of −1 the extra electrons spread widely from each of the search's usual starting structures that settled in PBEsol, whose conduction band lies too low. So four distorted starting structures were relaxed again at a k-point where that band lies 0.25 eV higher. The lowest structure that kept those electrons localised gave no such state back at the usual k-point, with its atoms held. A DX centre isn't ruled out.", "These further numbers aren't settled. A state at a charge of 0 isn't counted, since some of the charge is in a band. If it is counted, then by HSE06's own states, at +1 and 0, (+1/0) lies 0.33 eV inside the conduction band. The energy of so spread an electron depends on the cell. At its one k-point, the perfect crystal's lowest empty level lies 0.63 eV above the conduction-band bottom, and the electron gains up to 0.09 eV by exchange with itself."], "on_the_method": {"known_error": "Twenty donors' levels were 0.13 eV from measured ones on average, but the eight deeper than 0.1 eV were 0.3 off and the worst 1.2."}}, "run_times": {"this_property": ["Our DFT code, r²SCAN single point, 2 runs (8 atoms): 7 s (50 k-points) and 10 s (196 k-points) on 4 vCPUs (AMD EPYC).", "Our DFT code, r²SCAN single point with band energies, 2 runs (8 atoms, 50 k-points): 9 s (bands at 26 k-points) and 13 s (bands at 48 k-points) on 4 vCPUs (AMD EPYC).", "Our DFT code, HSE06 single point with band energies (8 atoms, 108 k-points, bands at 2 k-points): 86 s on 16 vCPUs (Intel Xeon).", "Our DFT code, r²SCAN single point with band energies (8 atoms, 108 k-points, bands at 4 k-points): 8 s on 4 vCPUs (Intel Xeon).", "Our DFT code, r²SCAN DFPT Γ-point phonons, permittivity and Born charges with their ground state (8 atoms, 108 k-points, 7×7×7 k-mesh for the density and further k-points of its own for the field's response): 2.6 min on 16 vCPUs (Intel Xeon).", "pydefect, finite-size charge corrections, 27 runs: 2 to 3 s each on 4 vCPUs, summing to 65 s.", "Its runs, timed or not, include those on the perfect crystal, and the semilocal search for the defect's structures."]}}